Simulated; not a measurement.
{"formula": "In2VF4", "space_group": "Pbam", "property": "phonon spectrum", "method": {"name": "harmonic phonons by finite displacements in r²SCAN+U", "program": "Our DFT code for the forces and phonopy 4.13 for the interpolation, with our own scripts for the force constants and sums", "known_error": "In our tests of r²SCAN, 11 of 136 crystals with a measured structure had an imaginary mode, and in 7 crystals whose lowest mode was at 20i to 73i cm⁻¹, VASP's lay within 9 cm⁻¹ of it."}, "notes": ["The electrons are smeared by 0.15 eV, which weakens any anomaly that comes from the Fermi surface.", "The zone's boundary is listed only where a wave doubles the cell.", "r²SCAN can invent an imaginary mode in a magnetic metal: in our test it gave a stable ferromagnet (hcp Co) a large one, in two programs.", "The k-points can move a metal's low modes far: in our tests a denser mesh raised one by half in one metal, and made a large imaginary one real in another.", "A negative frequency is an imaginary one.", "Wavevectors q are in the reciprocal axes of the conventional cell.", "The remaining notes are on the crystal's structure and ground state.", "r²SCAN+U can choose the wrong magnetic order, or give one to a crystal that really has none."], "caution": "Some of these results are doubtful; see the notes after them.", "structure": {"cell": {"a": 8.475, "b": 9.231, "c": 3.233}, "sites": [["In", "4g", 0.1415, 0.3449, 0], ["V", "2b", 0, 0, 0.5], ["F", "4g", 0.1333, 0.0802, 0], ["F", "4h", 0.1479, 0.8218, 0.5]], "relaxed_in": "r²SCAN+U (U = 1 eV on V)", "starting_structure": "a calculated one from the Alexandria database"}, "values": {"has_imaginary_modes": null, "highest_frequency_cm-1": 420, "optical_frequencies_at_gamma_cm-1": [23, 27, 32, 45, 48, 50, 54, 64, 66, 68, 80, 97, 99, 104, 107, 113, 119, 147, 154, 167, 173, 184, 197, 214, 247, 254, 266, 302, 304, 308, 316, 354, 355, 367, 372, 374, 374, 401, 401], "frequencies_at_zone_boundary_cm-1": {"q = (1/2, 0, 0)": [-7, -7, 28, 28, 34, 34, 36, 36, 55, 55, 59, 59, 76, 76, 103, 103, 111, 111, 115, 115, 158, 158, 165, 165, 207, 207, 240, 240, 255, 255, 303, 303, 310, 310, 352, 352, 373, 373, 374, 374, 415, 415], "q = (1/2, 1/2, 0)": [-7, -7, 16, 16, 34, 34, 46, 46, 54, 54, 59, 59, 69, 69, 103, 103, 115, 115, 120, 120, 158, 158, 168, 168, 217, 217, 220, 220, 258, 258, 303, 303, 310, 310, 352, 352, 372, 372, 374, 374, 420, 420], "q = (0, 1/2, 0)": [18, 18, 27, 27, 29, 29, 43, 43, 60, 60, 62, 62, 63, 63, 106, 106, 108, 108, 114, 114, 161, 161, 171, 171, 192, 192, 239, 239, 257, 257, 303, 303, 310, 310, 354, 354, 374, 374, 382, 382, 404, 404], "q = (0, 0, 1/2)": [39, 41, 41, 48, 54, 58, 60, 65, 85, 92, 99, 106, 109, 113, 123, 145, 146, 163, 165, 170, 174, 186, 192, 204, 205, 207, 211, 224, 254, 259, 262, 270, 310, 315, 336, 337, 361, 364, 378, 387, 389, 391], "q = (1/2, 0, 1/2)": [41, 41, 49, 49, 51, 51, 63, 63, 98, 98, 104, 104, 119, 119, 126, 126, 151, 151, 163, 163, 174, 174, 199, 199, 216, 216, 217, 217, 254, 254, 266, 266, 312, 312, 337, 337, 362, 362, 382, 382, 390, 390], "q = (0, 1/2, 1/2)": [42, 42, 49, 49, 54, 54, 60, 60, 96, 96, 106, 106, 119, 119, 120, 120, 156, 156, 164, 164, 189, 189, 196, 196, 201, 201, 218, 218, 253, 253, 273, 273, 313, 313, 337, 337, 362, 362, 380, 380, 390, 390], "q = (1/2, 1/2, 1/2)": [43, 43, 50, 50, 54, 54, 61, 61, 100, 100, 101, 101, 120, 120, 133, 133, 150, 150, 164, 164, 190, 190, 198, 198, 200, 200, 216, 216, 251, 251, 272, 272, 312, 312, 337, 337, 362, 362, 379, 379, 390, 390]}, "dispersion_cm-1": {"(ζ, 0, 0)": {"ζ = 0": [0, 0, 0, 23, 27, 32, 45, 48, 51, 54, 64, 67, 68, 80, 97, 99, 104, 107, 113, 119, 147, 154, 167, 173, 184, 197, 214, 247, 254, 266, 302, 304, 308, 316, 354, 355, 367, 372, 374, 374, 401, 401], "ζ = 1/4*": [-13, -7, 15, 19, 29, 34, 41, 43, 56, 56, 61, 63, 70, 79, 99, 105, 106, 107, 114, 119, 153, 154, 164, 173, 191, 213, 219, 243, 252, 264, 302, 304, 308, 314, 352, 352, 371, 373, 374, 374, 407, 410], "ζ = 7/24*": [-13, 7, 17, 17, 30, 35, 39, 43, 56, 56, 59, 62, 71, 79, 100, 105, 107, 108, 114, 119, 155, 155, 163, 172, 194, 213, 224, 242, 251, 263, 303, 304, 308, 313, 352, 352, 371, 373, 374, 374, 408, 412], "ζ = 1/2": [-7, -7, 28, 28, 34, 34, 36, 36, 55, 55, 59, 59, 76, 76, 103, 103, 111, 111, 115, 115, 158, 158, 165, 165, 207, 207, 240, 240, 255, 255, 303, 303, 310, 310, 352, 352, 373, 373, 374, 374, 415, 415]}, "(0, ζ, 0)": {"ζ = 0": [0, 0, 0, 23, 27, 32, 45, 48, 51, 54, 64, 67, 68, 80, 97, 99, 104, 107, 113, 119, 147, 154, 167, 173, 184, 197, 214, 247, 254, 266, 302, 304, 308, 316, 354, 355, 367, 372, 374, 374, 401, 401], "ζ = 1/4*": [10, 14, 22, 23, 28, 31, 38, 47, 56, 56, 62, 63, 67, 73, 101, 103, 104, 113, 113, 116, 156, 159, 165, 172, 185, 197, 225, 245, 248, 267, 302, 304, 308, 313, 354, 355, 374, 374, 374, 379, 402, 403], "ζ = 1/2": [18, 18, 27, 27, 29, 29, 43, 43, 60, 60, 62, 62, 63, 63, 106, 106, 108, 108, 114, 114, 161, 161, 171, 171, 192, 192, 239, 239, 257, 257, 303, 303, 310, 310, 354, 354, 374, 374, 382, 382, 404, 404]}, "(0, 0, ζ)": {"ζ = 0": [0, 0, 0, 23, 27, 32, 45, 48, 51, 54, 64, 67, 68, 80, 97, 99, 104, 107, 113, 119, 147, 154, 167, 173, 184, 197, 214, 247, 254, 266, 302, 304, 308, 316, 354, 355, 367, 372, 374, 374, 401, 401], "ζ = 1/24*": [-4, 4, 16, 27, 28, 35, 45, 48, 49, 57, 64, 69, 72, 80, 96, 103, 104, 107, 113, 120, 147, 157, 165, 176, 185, 197, 214, 245, 254, 265, 302, 304, 308, 316, 352, 354, 366, 371, 376, 376, 401, 401], "ζ = 1/4": [29, 37, 46, 50, 50, 63, 63, 66, 67, 69, 75, 78, 98, 102, 110, 118, 130, 131, 138, 146, 165, 170, 188, 198, 203, 210, 212, 224, 234, 238, 301, 304, 313, 313, 343, 344, 347, 350, 391, 392, 396, 402], "ζ = 1/2": [39, 41, 41, 48, 54, 58, 60, 65, 85, 92, 99, 106, 109, 113, 123, 145, 146, 163, 165, 170, 174, 186, 192, 204, 205, 207, 211, 224, 254, 259, 262, 270, 310, 315, 336, 337, 361, 364, 378, 387, 389, 391]}}, "density_of_states": {"bin_width_cm-1": 25, "percent_of_modes": [2, 10, 13, 5, 10, 5, 7, 6, 8, 5, 2, 1, 7, 5, 5, 8, 2], "percent_imaginary": 0.3}, "mean_frequency_cm-1": null, "zero_point_energy_meV_per_atom": null, "vibrational_entropy_J_per_K_mol_atoms": null, "isochoric_heat_capacity_J_per_K_mol_atoms": null}, "ground_state": {"method": "r²SCAN+U", "program": "our DFT code", "energy_above_hull_meV_per_atom": 83, "magnetic_order": "antiferromagnetic"}, "notes_on_the_results": {"notes": ["The force constants are from frozen waves at 12 distinct wavevectors, on a superlattice that is at least 12 Å across. The softest waves were calculated again with more k-points. One more wave was calculated, where the interpolation was imaginary.", "It isn't settled whether any mode is imaginary. The lowest calculated mode is 10i cm⁻¹ at q = (1/4, 1/4, 0). That mode's stiffness is within the calculation's noise of zero. It has 65% of its kinetic energy on In, 22% on F and 13% on V, and moves the atoms mostly along c.", "The sums over the modes don't count as values, since they need every mode to be real, which is in doubt. With every imaginary mode, which is 0.3% of all, taken as a real one of the same size, the sums over the zone give a mean frequency of 188 cm⁻¹, a zero-point energy of 34.9 meV per atom, and at 298 K an entropy of 35.2 and a heat capacity of 22.8 J/(K·mol of atoms). The lowest gap in the spectrum runs from 316 to 336 cm⁻¹.", "It's calculated as a metal, without LO–TO splitting, so if the real crystal has a gap, the top of each band of modes may be too low.", "The forces are those of its calculated antiferromagnetic order at 0 K.", "The dispersion's lines are in the reciprocal axes of the conventional cell, and run from Γ up to the wave that doubles the primitive cell. A point with * is interpolated, which is least sure for the lowest branches, and can make a real mode imaginary. A mode with * that lies below the lowest calculated one may be the interpolation's own error. Here the interpolation may well make the lowest modes too soft.", "The remaining notes are on the crystal's structure and ground state.", "The crystal comes out as a metal with its U, which suits insulators: a U favours moments, and an order of charges or orbitals that would open a gap can be missed."]}, "run_times": {"this_property": ["Our DFT code, r²SCAN+U single point, 126 runs (spin-polarised): from 33 s (28 atoms, 96 k-points) to 5.0 min (112 atoms, 24 k-points) on 16 vCPUs (AMD EPYC), summing to 5.2 h.", "phonopy, phonon spectrum and thermal properties from given force constants (14 atoms): 2 s on 4 vCPUs (Intel Xeon).", "phonopy, phonon density of states from given force constants (14 atoms): 1 s on 4 vCPUs (Intel Xeon).", "phonopy, phonon dispersion from given force constants (14 atoms): 2 s on 4 vCPUs (Intel Xeon).", "Together these used 83 vCPU-hours."]}}